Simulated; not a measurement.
{"material": "amorphous Be₀.₅Zr₀.₅O₁.₀₉N₀.₂₇ on monolayer WS₂", "family": "amorphous insulators on monolayer channels", "design": {"channel": "WS2", "host": "Zr", "guest": "Be", "share": 0.5, "nitrogen": 0.2}, "what": "one cell of amorphous Be₀.₅Zr₀.₅O₁.₀₉N₀.₂₇", "formula": "Be25Zr25N14O54", "method": "Quenched from the melt with the learned potential PET-MAD, which also gave the vibrations, and relaxed with its cell in r²SCAN (our DFT code). The gap with vibrations is from one snapshot, so its difference from the gap at rest is noisy. A gap is at Γ. It passes over one filled level for every 20 anions, and up to as many empty ones that are spread over fewer than ten atoms. The optical permittivity is from r²SCAN in VASP.", "check_against_measurements": {"summary": "This method failed its check, against 20 barriers for holes by photoemission on MoS₂ and WS₂ of one or more layers. A change of insulator was 1.31 eV off (root mean square), where 0.5 was allowed and predicting no change gives 1.28. The values were 1.0 eV off, and the worst, one each of TiO₂ and ZnO, 2.5 eV. Three changes of channel on silica were 0.95 eV off, against 0.57. Six conduction edges by internal photoemission were from 0.4 eV too low to 1.4 eV too high. These figures are from before hydrogen was tethered to the anions in the melt. The channel's gap, which the barrier for electrons subtracts, is unchecked, as are the density, the permittivity and the bonds.", "properties": {}}, "caveats": ["By our own rule, a cell is partly crystallised if its cations' strongest Bragg peak is over half a perfect crystal's. Glassy ones have 0.15 to 0.4 of it, and some lie between.", "The hybrid's gaps of these glasses can miss those of real films by about 2 eV either way. Silica's is 9.9 eV against a measured 8.9 (Afanas'ev and Stesmans, 2000)."], "quench_ps": 14.4, "partly_crystallised": false, "density_g_cm3": 4.373, "optical_permittivity_zz": 4.513, "gap_ev": {"r2scan": 3.153, "hse06": 4.0, "dielectric_dependent_pbe0": 4.526, "dielectric_dependent_pbe0_with_vibrations": 4.389}, "cations": {"Be": {"anions_around": 3.4, "median_bond_angstrom": 1.598}, "Zr": {"anions_around": 6.32, "median_bond_angstrom": 2.149}}, "largest_force_left_ev_angstrom": 0.043, "structure_from_learned_potential": {"lattice_angstrom": [[11.095, 0.0, 0.0], [0.0, 11.095, 0.0], [0.0, 0.0, 11.095]], "sites_fractional": [["Be", 0.1592, 0.7013, 0.1465], ["O", 0.8587, 0.3985, 0.7669], ["Be", 0.8806, 0.1587, 0.4746], ["O", 0.3237, 0.2476, 0.5142], ["O", 0.9782, 0.9702, 0.9415], ["O", 0.9871, 0.174, 0.3881], ["O", 0.7977, 0.8003, 0.0544], ["Be", 0.0437, 0.8512, 0.2739], ["O", 0.5875, 0.6649, 0.9272], ["Be", 0.2965, 0.2966, 0.2392], ["N", 0.4676, 0.4372, 0.9365], ["Zr", 0.2745, 0.15, 0.702], ["N", 0.178, 0.2619, 0.8277], ["N", 0.5565, 0.1619, 0.5169], ["Zr", 0.5399, 0.2794, 0.8583], ["O", 0.0156, 0.7347, 0.1975], ["O", 0.8169, 0.7736, 0.6385], ["O", 0.5566, 0.3949, 0.4016], ["O", 0.3945, 0.0196, 0.6229], ["O", 0.7831, 0.4722, 0.5329], ["O", 0.8646, 0.2536, 0.5791], ["O", 0.6354, 0.1993, 0.288], ["O", 0.7746, 0.5299, 0.0146], ["O", 0.7011, 0.581, 0.7256], ["O", 0.3694, 0.008, 0.0761], ["Be", 0.3567, 0.9908, 0.9419], ["Zr", 0.2737, 0.419, 0.8598], ["O", 0.2361, 0.7624, 0.8364], ["Be", 0.6759, 0.978, 0.7448], ["Be", 0.5738, 0.796, 0.6067], ["Zr", 0.8885, 0.8887, 0.8127], ["Zr", 0.3518, 0.868, 0.7382], ["Zr", 0.083, 0.6653, 0.7759], ["O", 0.6562, 0.9981, 0.0914], ["Zr", 0.5952, 0.8406, 0.9913], ["O", 0.2486, 0.8102, 0.5897], ["Be", 0.4689, 0.3588, 0.0798], ["Zr", 0.8525, 0.3728, 0.9524], ["O", 0.5051, 0.5205, 0.5841], ["O", 0.3656, 0.3946, 0.1688], ["O", 0.6297, 0.7468, 0.4841], ["Be", 0.0261, 0.5943, 0.2428], ["Be", 0.0697, 0.4166, 0.0855], ["O", 0.331, 0.5416, 0.7378], ["Zr", 0.0352, 0.3132, 0.7207], ["O", 0.3734, 0.1781, 0.2565], ["N", 0.204, 0.5817, 0.2252], ["N", 0.3714, 0.9143, 0.2947], ["Zr", 0.8263, 0.939, 0.169], ["O", 0.9405, 0.2016, 0.835], ["Be", 0.1422, 0.4726, 0.3217], ["N", 0.7187, 0.2561, 0.94], ["O", 0.0305, 0.6431, 0.5949], ["Be", 0.7421, 0.4533, 0.6811], ["Be", 0.6479, 0.1118, 0.4067], ["Zr", 0.3532, 0.6391, 0.5584], ["Zr", 0.02, 0.174, 0.2029], ["Be", 0.2643, 0.484, 0.137], ["Be", 0.8922, 0.3865, 0.5285], ["N", 0.1089, 0.1409, 0.6199], ["O", 0.9816, 0.518, 0.1252], ["Zr", 0.1001, 0.108, 0.9222], ["Be", 0.3996, 0.1295, 0.1269], ["Be", 0.0712, 0.5459, 0.4948], ["O", 0.4832, 0.2095, 0.0421], ["O", 0.5762, 0.9778, 0.3847], ["O", 0.989, 0.3021, 0.0571], ["O", 0.7799, 0.0728, 0.4459], ["N", 0.1556, 0.3196, 0.2808], ["O", 0.3968, 0.2888, 0.7396], ["O", 0.0976, 0.6792, 0.9844], ["N", 0.5402, 0.7443, 0.1403], ["O", 0.0995, 0.4813, 0.7895], ["N", 0.9078, 0.6926, 0.8402], ["O", 0.2195, 0.0474, 0.4224], ["O", 0.4548, 0.9042, 0.8918], ["O", 0.5974, 0.3808, 0.1518], ["Zr", 0.6094, 0.5717, 0.0988], ["Zr", 0.7723, 0.2042, 0.7372], ["N", 0.4182, 0.6627, 0.3903], ["Zr", 0.112, 0.932, 0.5394], ["Zr", 0.5245, 0.5732, 0.7811], ["Zr", 0.5227, 0.8028, 0.3144], ["O", 0.8137, 0.0259, 0.7044], ["O", 0.6724, 0.5854, 0.2742], ["Zr", 0.1453, 0.2468, 0.4584], ["Zr", 0.7602, 0.8961, 0.4872], ["O", 0.0164, 0.5312, 0.3646], ["O", 0.7065, 0.8863, 0.8468], ["O", 0.8424, 0.1334, 0.1547], ["O", 0.9961, 0.9743, 0.2271], ["O", 0.601, 0.1049, 0.7617], ["O", 0.0354, 0.8511, 0.6983], ["O", 0.243, 0.8066, 0.0963], ["O", 0.9471, 0.8734, 0.4892], ["O", 0.1395, 0.8429, 0.3723], ["Be", 0.5403, 0.0603, 0.6275], ["Be", 0.2423, 0.9265, 0.3455], ["O", 0.2217, 0.5388, 0.4589], ["N", 0.4723, 0.7357, 0.6873], ["Zr", 0.495, 0.3242, 0.5672], ["N", 0.6318, 0.3481, 0.7114], ["Be", 0.3324, 0.8986, 0.1532], ["O", 0.1477, 0.1225, 0.0907], ["Be", 0.8006, 0.6739, 0.7366], ["Be", 0.2035, 0.7681, 0.9701], ["Zr", 0.6683, 0.1767, 0.1094], ["Be", 0.2895, 0.6071, 0.3406], ["N", 0.2539, 0.0238, 0.842], ["O", 0.6166, 0.9296, 0.6221], ["O", 0.7615, 0.8549, 0.3079], ["O", 0.0392, 0.3923, 0.5427], ["Be", 0.9508, 0.7644, 0.5902], ["Zr", 0.4127, 0.0757, 0.407], ["O", 0.1936, 0.4431, 0.0229], ["Zr", 0.6386, 0.5564, 0.4452], ["Be", 0.5899, 0.3315, 0.2854], ["Zr", 0.9179, 0.6643, 0.0291]]}, "structure_after_r2scan": {"lattice_angstrom": [[11.231, 0.102, -0.126], [0.102, 10.89, -0.155], [-0.126, -0.155, 11.075]], "sites_fractional": [["Be", 0.158, 0.6954, 0.1367], ["O", 0.8553, 0.4043, 0.7688], ["Be", 0.8793, 0.1541, 0.4653], ["O", 0.3223, 0.2489, 0.5239], ["O", 0.9934, 0.9758, 0.9303], ["O", 0.9886, 0.1709, 0.3872], ["O", 0.7992, 0.811, 0.0692], ["Be", 0.0412, 0.8448, 0.2704], ["O", 0.592, 0.673, 0.9231], ["Be", 0.3002, 0.2893, 0.2423], ["N", 0.4739, 0.4489, 0.9511], ["Zr", 0.2756, 0.1523, 0.7056], ["N", 0.176, 0.266, 0.823], ["N", 0.5614, 0.1608, 0.5218], ["Zr", 0.5459, 0.2868, 0.8665], ["O", 0.0153, 0.7264, 0.1923], ["O", 0.8207, 0.7768, 0.6361], ["O", 0.5473, 0.3907, 0.4055], ["O", 0.3969, 0.0207, 0.6239], ["O", 0.7788, 0.4699, 0.5331], ["O", 0.8611, 0.249, 0.5745], ["O", 0.6336, 0.1963, 0.2913], ["O", 0.7713, 0.5367, 0.0195], ["O", 0.699, 0.5933, 0.7205], ["O", 0.3854, 0.9982, 0.0793], ["Be", 0.3678, 0.9955, 0.9437], ["Zr", 0.2753, 0.4225, 0.855], ["O", 0.2338, 0.7657, 0.8373], ["Be", 0.6757, 0.983, 0.7496], ["Be", 0.5679, 0.7965, 0.6114], ["Zr", 0.892, 0.9, 0.8065], ["Zr", 0.3469, 0.8708, 0.74], ["Zr", 0.0808, 0.67, 0.7751], ["O", 0.6552, 0.007, 0.1028], ["Zr", 0.5988, 0.8523, 0.9924], ["O", 0.2457, 0.8146, 0.588], ["Be", 0.4692, 0.3577, 0.0862], ["Zr", 0.8613, 0.3784, 0.9557], ["O", 0.5016, 0.5229, 0.5826], ["O", 0.3667, 0.3889, 0.1752], ["O", 0.6233, 0.7429, 0.4922], ["Be", 0.034, 0.5849, 0.2324], ["Be", 0.0785, 0.4054, 0.0727], ["O", 0.3357, 0.5412, 0.737], ["Zr", 0.0318, 0.312, 0.7165], ["O", 0.3823, 0.173, 0.2603], ["N", 0.1975, 0.5748, 0.221], ["N", 0.3731, 0.9098, 0.2989], ["Zr", 0.8098, 0.9446, 0.1998], ["O", 0.9393, 0.2037, 0.8268], ["Be", 0.1448, 0.4678, 0.3235], ["N", 0.7252, 0.2648, 0.9429], ["O", 0.029, 0.6425, 0.5908], ["Be", 0.7411, 0.461, 0.6831], ["Be", 0.6463, 0.1093, 0.4067], ["Zr", 0.346, 0.6394, 0.5558], ["Zr", 0.0252, 0.1651, 0.203], ["Be", 0.2664, 0.4771, 0.137], ["Be", 0.8872, 0.3827, 0.5266], ["N", 0.1105, 0.1351, 0.6164], ["O", 0.9819, 0.505, 0.102], ["Zr", 0.1056, 0.1165, 0.9285], ["Be", 0.4149, 0.1234, 0.1311], ["Be", 0.0634, 0.5414, 0.4895], ["O", 0.486, 0.2088, 0.0419], ["O", 0.578, 0.9708, 0.3887], ["O", 0.007, 0.2836, 0.0439], ["O", 0.7831, 0.0649, 0.4246], ["N", 0.16, 0.3108, 0.2826], ["O", 0.3976, 0.2909, 0.7517], ["O", 0.0973, 0.6808, 0.9834], ["N", 0.5333, 0.7523, 0.1328], ["O", 0.1023, 0.4848, 0.7835], ["N", 0.9075, 0.7014, 0.8401], ["O", 0.2183, 0.0501, 0.4147], ["O", 0.4652, 0.914, 0.8833], ["O", 0.598, 0.3785, 0.1582], ["Zr", 0.6001, 0.5735, 0.0878], ["Zr", 0.7694, 0.2112, 0.7339], ["N", 0.4077, 0.6633, 0.3909], ["Zr", 0.1078, 0.9364, 0.5345], ["Zr", 0.5259, 0.5757, 0.7787], ["Zr", 0.5265, 0.7911, 0.3146], ["O", 0.8073, 0.0283, 0.6938], ["O", 0.6405, 0.5934, 0.2779], ["Zr", 0.1477, 0.2422, 0.4567], ["Zr", 0.754, 0.8932, 0.4945], ["O", 0.0155, 0.5258, 0.3542], ["O", 0.7156, 0.8987, 0.8541], ["O", 0.8447, 0.1449, 0.1631], ["O", 0.9858, 0.9677, 0.2269], ["O", 0.6034, 0.1132, 0.7654], ["O", 0.0353, 0.8535, 0.6936], ["O", 0.2451, 0.8018, 0.0983], ["O", 0.9447, 0.8754, 0.4862], ["O", 0.1397, 0.842, 0.3663], ["Be", 0.5397, 0.0608, 0.6321], ["Be", 0.2415, 0.924, 0.3409], ["O", 0.2172, 0.5326, 0.4536], ["N", 0.4667, 0.7375, 0.6873], ["Zr", 0.4912, 0.3246, 0.5714], ["N", 0.6277, 0.3606, 0.718], ["Be", 0.3422, 0.8887, 0.1535], ["O", 0.154, 0.1026, 0.0986], ["Be", 0.8005, 0.6813, 0.7351], ["Be", 0.2011, 0.7709, 0.9704], ["Zr", 0.6766, 0.19, 0.114], ["Be", 0.283, 0.6059, 0.3374], ["N", 0.2617, 0.0311, 0.8475], ["O", 0.614, 0.9288, 0.6293], ["O", 0.7536, 0.8319, 0.3198], ["O", 0.0317, 0.3913, 0.5397], ["Be", 0.9533, 0.7683, 0.5872], ["Zr", 0.4124, 0.067, 0.4106], ["O", 0.2011, 0.4336, 0.0203], ["Zr", 0.631, 0.553, 0.4484], ["Be", 0.5811, 0.3276, 0.2891], ["Zr", 0.914, 0.6714, 0.028]]}, "run_times": ["r²SCAN and HSE06 on the channel in our DFT code, 2 runs (3 to 12 atoms): 22 to 28 s each on 16 vCPUs (AMD EPYC, Intel Xeon).", "melt, quench and vibrations of the glass with PET-MAD, 6 runs (118 atoms): 1,727 to 2,788 s each on 4 vCPUs (AMD EPYC).", "r²SCAN relaxation of the glass in our DFT code, 6 runs (118 atoms): 115 to 285 s each on 16 vCPUs (AMD EPYC, Intel Xeon).", "levels of the glass in our DFT code, once with HSE06 and twice with dielectric-dependent PBE0, 6 runs (118 atoms): 166 to 316 s each on 16 vCPUs (AMD EPYC, Intel Xeon).", "melt and quench of the film with PET-MAD, 16 runs (144 atoms): 1,504 to 3,617 s each on 4 vCPUs (AMD EPYC, Intel Xeon).", "relaxation of the sheet on the film with PET-MAD and D3, 16 runs (180 atoms): 311 to 709 s each on 4 vCPUs (AMD EPYC, Intel Xeon).", "r²SCAN+rVV10 relaxation of the stack in our DFT code, 16 runs (180 atoms): 58 to 144 s each on 16 vCPUs (AMD EPYC, Intel Xeon)."]}